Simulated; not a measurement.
{"reaction": "W(NtBu)2(NMe2)2 → W(NtBu)2(NMe2) + NMe2", "what": "Loss of NMe2 from bis(tert-butylimido)bis(dimethylamido)tungsten (BTBMW) as a radical, in the gas", "ligands": {"NtBu": "tert-butylimido", "NMe2": "dimethylamido"}, "about": "Each species is calculated as one uncharged molecule in vacuum, in its lowest form found, whatever its form in a real solid, liquid or vapour. Molecules are chosen to fill series, and some have never been made.", "series": ["Loss of X from W(NtBu)2X2 as a radical, in the gas"], "method": {"program": "The DFT code, in Gaussian basis sets, with all electrons and scalar relativity (X2C).", "structures": "Shapes, conformers and spins were searched with the learned potential OrbMol-v2. The lowest few of each spin were then relaxed in PBE0-D3(BJ), which also gave the harmonic vibrations. That used x2c-TZVPPall on C and H, and the energies' basis on other atoms.", "energies": "Single points on those structures, each with a search for lower electronic states, in x2c-TZVPPall (quadruple zeta from K on) with added diffuse functions, and with no counterpoise correction. Open shells are unrestricted, and so is a singlet where that lowers it. Each species has the spin that is lowest in ωB97M-V, which is the main method. ωB97M(2) is a double hybrid. Its second-order term can fail badly for a partly filled d shell, above all in the first row.", "thermal_terms": "An ideal gas at 1 bar, of rigid rotors with PBE0-D3(BJ)'s unscaled harmonic vibrations. The entropy of modes under about 100 cm⁻¹ is damped by Grimme's formula. Only one conformer counts, so entropies and free energies of floppy molecules are rough. All the methods share these terms, and the spin–orbit shift.", "charges_and_bond_orders": "Intrinsic charges and spin populations come from the DFT code's own form of intrinsic atomic orbitals, and bond orders are Wiberg–Mayer indices in similar orbitals.", "spin_orbit_coupling": "Its shift is that of self-consistent two-component PBE0, in a triple-zeta basis with spin–orbit core potentials on heavy atoms. A light degenerate radical has its first-order lowering instead, and a free F, Cl or Br atom has its hydride's shift plus that lowering (an atom's from the DFT code's built-in PBE atom)."}, "check_against_measurements": "This reaction counts as unchecked, as the check had too few cases like it. On 30 measured transition metals' bond enthalpies (nearly all to F, Cl or methyl, and none of them to Zr or Hf), ωB97M-V is off by a mean of 18 kJ/mol (4.8%), and passes the marks that were set beforehand.", "check_of_the_search": "Of 139 random reactions that were searched again, with 2.5 times the effort and other random starts, 0 of 263 species and 2 of 32 saddles came out over 4 kJ/mol lower. The largest fall in a barrier was 41 kJ/mol (13%). The reaction enthalpies moved by a mean of 0.1 kJ/mol (0.04%). That leaves out 1 whose repeat hadn't ended.", "products_less_reactants": {"enthalpy_at_298_K_kJ_per_mol": {"ωB97M-V": 344.5, "PBE0-D3(BJ)": 344.0, "r²SCAN-D4": 334.7, "ωB97M(2)": 359.8}, "agreement": "The 4 values agree on its sign. They span 25 kJ/mol, or 7% of ωB97M-V's.", "its_parts_kJ_per_mol": {"ωB97M-V electronic energy": 356.1, "spin–orbit shift": -0.6, "PBE0-D3(BJ) zero-point energy": -12.5, "heating to 298 K": 1.4}, "PBE0-D3(BJ)_entropy_at_298_K_J_per_mol_K": 198, "ωB97M-V_Gibbs_energy_at_1_bar_kJ_per_mol": {"298 K": 285, "500 K": 244, "700 K": 203}, "D3(BJ)_dispersion's_part_of_PBE0's_value_kJ_per_mol": 24.9}, "the_broken_bond_in_PBE0-D3(BJ)": {"ligand": "NMe2", "distances_Å": {"W–N": 1.961}, "bond_order": 0.89, "relaxed_force_constant_N_per_m": 376, "ligand's_intrinsic_charge_e": -0.29, "ligand's_Bader_charge_e": -0.48, "electronic_energy_to_part_the_unrelaxed_fragments_kJ_per_mol": 373, "their_relaxation_afterwards_kJ_per_mol": {"the rest": -16, "the ligand": -1}}, "ceilings_on_the_rate": {"method": "A rough ceiling, as no path was searched: the equilibrium constant, times the rate at which the two products would rejoin if every collision of hard spheres 5 Å across did so, and at most kT/h. A barrier to rejoining, a change of spin or the need to line up makes the real rate lower, perhaps by powers of ten. It's the forward rate alone, in the high-pressure limit, so a small molecule at a reactor's pressure can be far slower, and a surface far faster. The rates aren't checked against measurements, and an error of 10 kJ/mol changes one 8-fold at 300 °C. The methods share their entropies, whose error can be tenfold too, and isn't in the spread.", "200 °C": {"log10_of_the_rate_per_s": {"ωB97M-V": -17.7, "PBE0-D3(BJ)": -17.7, "r²SCAN-D4": -16.7, "ωB97M(2)": -19.4}, "spread_across_methods_in_powers_of_ten": 2.8, "in_ωB97M-V": {"set_by": "the products' parting", "ΔH_kJ_per_mol": 343, "log10_of_the_prefactor_of_exp(−ΔH/RT)_per_s": 20.1}}, "300 °C": {"log10_of_the_rate_per_s": {"ωB97M-V": -11.1, "PBE0-D3(BJ)": -11.1, "r²SCAN-D4": -10.2, "ωB97M(2)": -12.5}, "spread_across_methods_in_powers_of_ten": 2.3, "in_ωB97M-V": {"set_by": "the products' parting", "ΔH_kJ_per_mol": 342, "log10_of_the_prefactor_of_exp(−ΔH/RT)_per_s": 20.0}}, "400 °C": {"log10_of_the_rate_per_s": {"ωB97M-V": -6.4, "PBE0-D3(BJ)": -6.4, "r²SCAN-D4": -5.7, "ωB97M(2)": -7.6}, "spread_across_methods_in_powers_of_ten": 1.9, "in_ωB97M-V": {"set_by": "the products' parting", "ΔH_kJ_per_mol": 341, "log10_of_the_prefactor_of_exp(−ΔH/RT)_per_s": 20.0}}}, "species": [{"species": "W(NtBu)2(NMe2)2", "name": "bis(tert-butylimido)bis(dimethylamido)tungsten (BTBMW)", "formula": "C12H30N4W", "spin": "singlet", "starts_relaxed": {"by the learned potential": 48, "by DFT, until clearly higher": 2}, "in_PBE0-D3(BJ)": {"bonds_to_the_centre": [{"ligand": "NtBu", "count": 2, "distances_Å": {"W–N": 1.756}, "bond_order": 1.8, "relaxed_force_constant_N_per_m": 722, "ligand's_intrinsic_charge_e": -0.45}, {"ligand": "NMe2", "count": 2, "distances_Å": {"W–N": 1.961}, "bond_order": 0.89, "relaxed_force_constant_N_per_m": 376, "ligand's_intrinsic_charge_e": -0.29}], "angles_degrees": {"N–W–N": [107, 112, 116]}, "centre's_charge_e": {"intrinsic": 1.49, "Bader": 2.55}, "dipole_moment_D": 0.4, "highest_filled_level_eV": -5.62, "orbital_gap_eV": 5.31, "zero_point_energy_kJ_per_mol": 1094.8, "entropy_at_298_K_J_per_mol_K": 695, "strongest_harmonic_infrared_bands_[cm⁻¹,km/mol]": [[1008, 240], [1304, 482], [2980, 506], [3046, 164], [3129, 189]], "atoms_Å": "W 0.000 0.000 0.000; C 1.493 2.528 2.375; C 2.167 1.233 1.928; C 2.555 0.401 3.151; C 3.411 1.552 1.100; N 1.265 0.466 1.126; H 0.586 2.307 2.940; H 1.217 3.128 1.507; H 2.163 3.117 3.006; H 3.024 -0.534 2.841; H 3.257 0.948 3.785; H 1.669 0.161 3.742; H 3.137 2.134 0.218; H 3.892 0.632 0.765; H 4.131 2.126 1.688; C -0.203 3.460 -1.581; C -1.376 2.621 -1.078; C -2.001 3.277 0.153; C -2.425 2.484 -2.182; N -0.910 1.314 -0.729; H 0.555 3.554 -0.801; H 0.259 2.984 -2.448; H -0.535 4.460 -1.868; H -2.827 2.670 0.525; H -1.260 3.369 0.948; H -2.381 4.272 -0.090; H -1.991 2.006 -3.062; H -2.809 3.464 -2.475; H -3.261 1.874 -1.837; C 2.085 -1.734 -1.318; N 0.862 -0.980 -1.463; C 0.359 -1.026 -2.816; H 2.856 -1.365 -2.009; H 2.470 -1.651 -0.302; H 1.926 -2.798 -1.539; H 1.110 -0.649 -3.525; H -0.539 -0.420 -2.914; H 0.114 -2.055 -3.115; C -0.930 -1.903 2.150; N -1.274 -1.114 0.990; C -2.674 -1.231 0.655; H 0.119 -1.769 2.410; H -1.106 -2.972 1.970; H -1.540 -1.610 3.016; H -2.921 -0.597 -0.194; H -3.305 -0.933 1.504; H -2.937 -2.267 0.399"}}, {"species": "W(NtBu)2(NMe2)", "name": "bis(tert-butylimido)(dimethylamido)tungsten", "formula": "C10H24N3W", "spin": "doublet", "⟨S²⟩_in_ωB97M-V": 0.759, "starts_relaxed": {"by the learned potential": 44, "by DFT, until clearly higher": 2}, "in_PBE0-D3(BJ)": {"bonds_to_the_centre": [{"ligand": "NtBu", "count": 2, "distances_Å": {"W–N": 1.756}, "bond_order": 1.84, "relaxed_force_constant_N_per_m": 717, "ligand's_intrinsic_charge_e": -0.46}, {"ligand": "NMe2", "count": 1, "distances_Å": {"W–N": 1.952}, "bond_order": 0.96, "relaxed_force_constant_N_per_m": 369, "ligand's_intrinsic_charge_e": -0.26}], "angles_degrees": {"N–W–N": [117, 118]}, "centre's_charge_e": {"intrinsic": 1.19, "Bader": 2.06}, "centre's_intrinsic_spin_population": 1.1, "dipole_moment_D": 1.5, "highest_filled_level_eV": -5.61, "orbital_gap_eV": 3.66, "zero_point_energy_kJ_per_mol": 879.6, "entropy_at_298_K_J_per_mol_K": 615, "strongest_harmonic_infrared_bands_[cm⁻¹,km/mol]": [[1011, 146], [1300, 488], [3000, 194], [3047, 222], [3132, 234]], "atoms_Å": "W 0.000 0.000 0.000; C 0.966 3.576 -1.237; C 1.714 2.626 -0.303; C 2.969 2.097 -0.993; C 2.095 3.354 0.986; N 0.844 1.540 0.032; H 0.678 3.056 -2.152; H 1.595 4.428 -1.503; H 0.061 3.949 -0.754; H 3.650 2.914 -1.243; H 2.700 1.574 -1.913; H 3.491 1.395 -0.341; H 2.609 2.675 1.667; H 1.201 3.730 1.487; H 2.755 4.197 0.770; C 2.656 -2.040 -1.927; C 1.171 -1.878 -2.248; C 0.999 -1.045 -3.517; C 0.524 -3.250 -2.434; N 0.522 -1.207 -1.162; H 3.121 -1.063 -1.790; H 2.784 -2.612 -1.007; H 3.170 -2.563 -2.737; H 1.472 -1.539 -4.368; H 1.453 -0.062 -3.387; H -0.061 -0.906 -3.739; H 0.622 -3.841 -1.522; H 0.998 -3.795 -3.254; H -0.538 -3.140 -2.659; C -2.838 -1.004 0.049; N -1.905 0.038 0.427; C -2.584 1.185 0.996; H -3.392 -1.358 0.926; H -3.569 -0.628 -0.678; H -2.313 -1.849 -0.392; H -1.870 1.964 1.255; H -3.129 0.896 1.902; H -3.312 1.599 0.287"}}, {"species": "NMe2", "name": "dimethylaminyl radical", "formula": "C2H6N", "smiles": "C[N]C", "spin": "doublet", "⟨S²⟩_in_ωB97M-V": 0.754}], "run_times": ["search over shapes, conformers and spins, with the learned potential OrbMol-v2, 3 runs (9 to 47 atoms): 11 to 889 s each on 4 vCPUs (AMD EPYC).", "PBE0-D3(BJ) relaxations and vibrations, in the DFT code (47 atoms): 489 s on 32 vCPUs (AMD EPYC).", "single points in four functionals, with PBE0's charges and bond orders, in the DFT code (47 atoms): 166 s on 32 vCPUs (AMD EPYC).", "PBE0-D3(BJ) relaxations and vibrations, in the DFT code (38 atoms): 969 s on 16 vCPUs (AMD EPYC).", "single points in four functionals, with PBE0's charges and bond orders, in the DFT code (38 atoms): 279 s on 16 vCPUs (AMD EPYC).", "PBE0-D3(BJ) relaxations and vibrations, in the DFT code (9 atoms): 16 s on 4 vCPUs (AMD EPYC).", "single points in four functionals, with PBE0's charges and bond orders, in the DFT code (9 atoms): 31 s on 4 vCPUs (AMD EPYC).", "PBE0 single points without and with spin–orbit coupling, in the DFT code, 2 runs (38 to 47 atoms): 26 to 77 s each on 16 vCPUs (AMD EPYC).", "PBE0 single points without and with spin–orbit coupling, in the DFT code (9 atoms): 23 s on 4 vCPUs (AMD EPYC).", "PBE0-D3(BJ) single points of the two unrelaxed fragments, in the DFT code (38 atoms): 18 s on 16 vCPUs (AMD EPYC)."]}